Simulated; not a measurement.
{"formula": "K2Ca3F8", "space_group": "C2/m", "property": "band gap", "method": {"name": "HSE06, without phonons or spin–orbit coupling, but for the values that name the coupling", "program": "dft"}, "notes": ["HSE06's band edges were sought on its k-mesh, at points where the ground state's bands lie at or near their edges, and where its own levels pointed to a narrower gap. So a place that symmetry doesn't fix is usually taken from those bands, and is only rough.", "Coordinates of k are in the reciprocal axes of the conventional cell."], "values": {"band_gap_eV": 8.53, "gap_type": "indirect", "valence_top_at": "near k = (0.02, 0.47, 0.47)", "conduction_bottom_at": "Γ", "least_direct_gap_eV": 8.6, "least_direct_gap_at": "Γ", "band_gap_with_spin_orbit_eV": 8.52}, "structure": {"cell": {"a": 12.419, "b": 7.064, "c": 5.939, "beta": 111.14}, "sites": [["K", "4i", 0.2816, 0, 0.8469], ["Ca", "2a", 0, 0, 0], ["Ca", "4h", 0, 0.259, 0.5], ["F", "4i", 0.0931, 0, 0.4103], ["F", "4i", 0.3984, 0, 0.5584], ["F", "8j", 0.1051, 0.2145, 0.8909]], "relaxed_in": "r²SCAN", "starting_structure": "a calculated one from the Alexandria database"}, "ground_state": {"method": "r²SCAN", "program": "dft", "energy_above_hull_meV_per_atom": 69, "band_gap_eV": 7.21, "magnetic_order": "none"}, "notes_on_the_results": {"notes": ["The gap with spin–orbit coupling is HSE06's, less the 0.01 eV that the coupling takes from the gap in r²SCAN on this structure."], "on_the_method": {"known_error": "In our tests on 19 halides to which it gave over 6 eV, HSE06 was 2 eV narrower than the measured gap on average."}}, "run_times": {"this_property": ["HSE06 single point with band energies (13 atoms, 30 k-points, bands at 5 k-points): 19 s on 16 vCPUs (Intel Xeon).", "r²SCAN+SOC single point with band energies (13 atoms, 48 k-points, with a search for the band edges over many further k-points): 14 s on 16 vCPUs (Intel Xeon).", "Together these used 8.8 vCPU-minutes.", "Of these, the runs added for a study of the band edges with spin–orbit coupling (methods run: r²SCAN+SOC) used 3.7 vCPU-minutes.", "A calculation may also rest on runs that weren't added for it."]}}